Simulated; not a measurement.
{"formula": "RbPtNpS3", "space_group": "Cmcm", "property": "orbital make-up of the electronic states", "method": {"name": "r²SCAN+rVV10, with Löwdin's projections of the states", "program": "our DFT code", "known_error": "In our tests on 61 crystals, our DFT code and VASP agreed within 0.05 eV on a centre and 1 point on a share nine times in ten, but another choice of orbitals often changes a share by 10 to 60% of itself, and typically moves a centre by 0.1 eV, or by 0.3 for an early metal's d and 0.7 for a metal's p."}, "notes": ["Our DFT code projects the states on free atoms' orbitals, made orthogonal by Löwdin's method, and our own script averages over energy, so counts and shares are approximate.", "A shell's centre is the mean energy of the middle 80% of its filled states, over all its element's atoms, and its marks are the means around their 10% and 90% points. Its count includes its share of the bonds, so a formally empty shell has one too.", "Energies are from the Fermi level, and states are counted down to −12 eV, or −17 for Rb 4p, Np 6d and S 3p. A shell may have gaps between its marks, so its centre is a mean and needn't be a level. Weight in a distant band can pull a mark far out, and the centre too.", "In reality the 5f states of Np are much changed by spin–orbit coupling and by correlation, which are left out, so their figures are only a rough guide.", "Densities of states are of both spins, and are converged to about 5%, except beside narrow peaks and in dips. Those at the Fermi level are averaged over about 0.1 eV, so beside a steep edge they take in its tail.", "The empty d shell of Rb isn't projected on, though those of Ca, Sr and Ba are. So the other atoms' figures take in part of that weight, and can read up to about a fifth higher than they would beside one of those three.", "The rest of the states lies in shells that aren't named, such as most elements' outer s, or in no orbital, as between the atoms. Most metals' empty p shells aren't projected on, so their neighbours' counts and shares take in part of that weight.", "The d shell of Np is wide enough to take in part of the neighbours' states, so its weight in the filled states and at the Fermi level can be too high.", "These states are calculated without spin–orbit coupling, which would split Pt 5d and Rb 4p.", "The remaining notes are on the crystal's structure and ground state.", "A partly filled 5f shell has several states in r²SCAN, and a calculation can end in one that is up to 0.1 eV per atom above the lowest, with another gap and another ranking of the magnetic orders.", "The ground state's moments on neptunium are the spins alone, without the orbital moments that spin–orbit coupling brings. The real moments on neptunium, and their order, may be quite different, or they may vanish.", "r²SCAN puts the filled 5f levels of neptunium too high and the empty ones too low, which can close a gap.", "r²SCAN+rVV10 can give a metal moments that are too large, or that the real one lacks, and can choose the wrong order."], "caution": "The crystal's structure or ground state is in some doubt; see the notes after the results.", "values": {"filled_shells": {"Rb 4p": {"electrons_per_atom": 6.0, "centre_eV": -11.03, "lower_mark_eV": -11.4, "upper_mark_eV": -10.9}, "Pt 5d": {"electrons_per_atom": 8.7, "centre_eV": -3.27, "lower_mark_eV": -5.5, "upper_mark_eV": -0.8}, "Np 6d": {"electrons_per_atom": 2.5, "centre_eV": null, "lower_mark_eV": null, "upper_mark_eV": -1.1}, "Np 5f": {"electrons_per_atom": 4.0, "centre_eV": -0.88, "lower_mark_eV": -2.4, "upper_mark_eV": -0.3}, "S 3p": {"electrons_per_atom": 4.5, "centre_eV": -3.23, "lower_mark_eV": -5.6, "upper_mark_eV": -0.9}}, "states_at_the_fermi_level_per_eV_per_atom": 0.28, "mean_states_per_eV_per_atom_in_ranges_from_the_fermi_level": {"−1.5 to 0 eV": 0.88, "−0.3 to 0 eV": 0.48, "0 to 0.3 eV": 0.34, "0 to 1.5 eV": 0.43}, "shares_at_the_fermi_level_percent": {"S 3p": 33, "Np 5f": 32, "Pt 5d": 28, "Np 6d": 3, "the rest": 4}, "states_at_the_fermi_level_per_eV_per_atom_of_its_element": {"Pt 5d": 0.46, "Np 6d": 0.045, "Np 5f": 0.53, "S 3p": 0.18}}, "structure": {"cell": {"a": 3.817, "b": 14.779, "c": 10.291}, "sites": [["Rb", "4c", 0, 0.2565, 0.25], ["Pt", "4c", 0, 0.5334, 0.25], ["Np", "4a", 0, 0, 0], ["S", "4c", 0, 0.9396, 0.25], ["S", "8f", 0, 0.3739, 0.5535]], "relaxed_in": "r²SCAN+rVV10", "starting_structure": "a calculated one from the Alexandria database"}, "ground_state": {"method": "r²SCAN+rVV10", "program": "our DFT code", "energy_above_hull_meV_per_atom": 92, "magnetic_order": "antiferromagnetic", "kind_of_order_is_decided_in_this_method": false}, "notes_on_the_results": {"notes": ["Part of Np 6d lies far down, among the s bands, which pull its lower mark down to −13.0 eV, and can pull its centre too, which comes out at −4.53 eV, so neither is given as a value.", "Within 1.5 eV of the Fermi level the density of states, per eV and atom and averaged over about 0.1 eV, is highest (1.45) at −0.65 eV. It stays above half of that from −1.13 to −0.33 eV. Within 1.5 eV of the Fermi level it is lowest (0.021) at +0.60 eV.", "The remaining notes are on the crystal's structure and ground state.", "The magnetic order is undecided, since the lowest states are too close to rank with confidence.", "Spin–orbit coupling takes the ground state's density of states at the Fermi level from 0.28 to 0.39 per eV per atom."]}, "run_times": {"this_property": ["Our DFT code, r²SCAN+rVV10 single point with density of states (24 atoms, 108 k-points, 595-point k-mesh for the density of states, spin-polarised): 7.2 min on 16 vCPUs (Intel Xeon)."]}}